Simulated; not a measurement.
{"formula": "La3Ga5Al6", "space_group": "Pmmn", "property": "relaxed structure and formation energy", "method": {"name": "r²SCAN", "program": "dft", "known_error": "On alloys and other crystals with few anions or none in our tests, it missed measured formation enthalpies by 0.05 eV per atom and volumes by 1.5% on average. Its competing phases and elements may have used any of our builds. Put on one zero, their energies agreed within 0.13 meV per atom in nine of ten, but about one magnetic run in fifty ended in another state."}, "notes": ["The hull is built from a list of measured and predicted phases of these elements, in the same method. Most of those were relaxed by a learned potential and then loosely by DFT, which in a few left the potential's cell as it was.", "The states at the Fermi level are averaged over about 0.1 eV.", "A label such as La1 counts that element's sites, in the structure's order.", "The formation energy is relative to double hcp La, α-Ga and fcc Al.", "Our list of phases has no other structure of this formula, so none was compared."], "caution": "Some of these results are doubtful; see the notes after them.", "structure": {"origin_choice": 2, "cell": {"a": 4.271, "b": 12.876, "c": 10.693}, "sites": [["La", "2a", 0.25, 0.25, 0.2436], ["La", "4e", 0.25, 0.5857, 0.2495], ["Ga", "2a", 0.25, 0.25, 0.6486], ["Ga", "4e", 0.25, 0.1116, 0.982], ["Ga", "4e", 0.25, 0.5812, 0.6435], ["Al", "2b", 0.25, 0.75, 0.0176], ["Al", "2b", 0.25, 0.75, 0.5036], ["Al", "4e", 0.25, 0.0859, 0.4988], ["Al", "4e", 0.25, 0.5755, 0.8844]], "relaxed_in": "r²SCAN", "before_relaxation": {"source": "a calculated one from the Alexandria database", "space_group": "Pmmn", "origin_choice": 2, "cell": {"a": 4.365, "b": 13.116, "c": 10.247}, "sites": [["La", "2a", 0.25, 0.25, 0.2433], ["La", "4e", 0.25, 0.574, 0.251], ["Ga", "2a", 0.25, 0.25, 0.7003], ["Ga", "4e", 0.25, 0.1126, 0.9749], ["Ga", "4e", 0.25, 0.5845, 0.6326], ["Al", "2b", 0.25, 0.75, 0.0302], ["Al", "2b", 0.25, 0.75, 0.4843], ["Al", "4e", 0.25, 0.0983, 0.51], ["Al", "4e", 0.25, 0.58, 0.8879]]}}, "values": {"formation_energy_eV_per_atom": -0.521, "energy_above_hull_meV_per_atom": 36, "cohesive_energy_eV_per_atom": 3.92, "band_gap_eV": 0.0, "states_at_fermi_level_per_eV_per_atom": 0.3, "unenhanced_sommerfeld_coefficient_mJ_per_K2_per_mol_of_atoms": 0.71, "density_g_per_cm3": 5.24, "volume_Å3_per_atom": 21.0, "magnetic_order": "none", "dimensions_of_bonding": 3, "is_polar": false, "nearest_neighbours_Å": {"Ga–Al": 2.58, "Al–Al": 2.66, "La–Ga": 3.2}, "neighbours": {"La1": "6 Ga (4 at 3.28 and 2 at 3.32 Å) and 10 Al at 3.39 to 3.52 Å", "La2": "6 Ga (2 at 3.20, 2 at 3.24 and 2 at 3.29 Å) and 7 Al at 3.26 to 3.46 Å", "Ga1": "4 Al (2 at 2.65 and 2 at 2.68 Å) and 4 La at 3.20 Å", "Ga2": "5 Al (2 at 2.61, 1 at 2.63 and 2 at 2.78 Å) and 3 La (2 at 3.29 and 1 at 3.32 Å)", "Ga3": "5 Al at 2.58 to 2.65 Å and 4 La (2 at 3.24 and 2 at 3.28 Å)", "Al1": "2 Al at 2.66 Å, 4 Ga at 2.78 Å and 4 La (2 at 3.26 and 2 at 3.52 Å)", "Al2 and Al3": "4 Ga at 2.62 to 2.68 Å, 4 Al at 3.00 to 3.07 Å and 4 La at 3.44 to 3.46 Å [distorted cuboctahedron]", "Al4": "4 Ga (1 at 2.58, 2 at 2.61 and 1 at 2.63 Å), 1 Al at 2.66 Å and 4 La (2 at 3.30 and 2 at 3.39 Å)"}, "shortest_distances_of_other_pairs_Å": {"Ga–Ga": 3.56}, "lowest_mixture_of_other_formulas": [{"formula": "LaGa2Al2", "space_group": "I4/mmm", "share_of_atoms": 0.714, "formation_energy_eV_per_atom": -0.551, "structure_is_from": "the Materials Project"}, {"formula": "LaAl3", "space_group": "P6_3/mmc", "share_of_atoms": 0.143, "formation_energy_eV_per_atom": -0.481, "structure_is_from": "the Materials Project"}, {"formula": "LaGa2Al", "space_group": "C2/m", "share_of_atoms": 0.143, "formation_energy_eV_per_atom": -0.667, "structure_is_by_analogy": true}], "energy_above_that_mixture_meV_per_atom": 36}, "notes_on_the_results": {"notes": ["DFT reaches this structure both by itself and after a learned potential has taken the relaxation's first steps. No distortion of lower symmetry was looked for, except any that an order of spins or orbitals brings, so the crystal may be unstable against one.", "The crystal's relaxation moved far from the starting structure.", "No lower state came from starting with parallel or opposed spins."]}, "run_times": {"relaxation_and_ground_state": ["The learned potential PET-MAD, first guess at the structure, which DFT may not use (28 atoms): 9 s on 4 vCPUs (AMD EPYC).", "r²SCAN single point, 2 runs (28 atoms, 20 k-points, spin-polarised): 64 to 71 s each on 4 vCPUs (Intel Xeon).", "r²SCAN single point, 11 runs: from 13 s (28 atoms, 162 k-points) to 72 s (28 atoms, 72 k-points, spin-polarised, light settings) on 16 vCPUs, summing to 5.5 min.", "r²SCAN relaxation, 3 runs (28 atoms): from 22 s (162 k-points, 4 steps) to 32 s (24 k-points, 6 steps) on 16 vCPUs, summing to 85 s.", "r²SCAN single point with band energies (28 atoms, 84 k-points, bands at 102 k-points): 37 s on 16 vCPUs (AMD EPYC).", "Together these used 2.2 vCPU-hours."]}}